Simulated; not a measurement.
{"formula": "CuInS2", "space_group": "I-42d", "property": "sound speeds, the Debye temperature, and rough estimates of the thermal conductivity", "method": {"name": "Christoffel's equation for sound, starting from the crystal as relaxed in PBE+D3", "program": "dft", "run_in": "PBE+D3", "by_quantity": ["Debye temperature, longitudinal speed of sound, transverse speed of sound: PBE+D3, from the elastic constants"], "in_general": "The elastic constants, from strained cells in the ground state's own method, give the speeds and the Debye temperature. Cahill's model gives the conductivity of a glass, and Slack's formula a rough one for the crystal, with no scattering calculated and the anharmonicity guessed from Poisson's ratio. In our test on 51 measured crystals, with r²SCAN's elastic constants, Slack's was typically off by a factor of 2.6, either way. The ground state's own program gives the stresses. Our own scripts fit the elastic constants to them, and apply the published formulas."}, "structure": {"cell": {"a": 5.505, "c": 11.096}, "sites": [["Cu", "4a", 0, 0, 0], ["In", "4b", 0, 0, 0.5], ["S", "8d", 0.2185, 0.25, 0.125]], "relaxed_in": "PBE+D3", "starting_structure": "a measured one from the Crystallography Open Database"}, "values": {"longitudinal_sound_speed_of_a_polycrystal_in_km/s": 4.7, "shear_sound_speed_of_a_polycrystal_in_km/s": 2.29, "Debye_mean_of_the_sound_speeds_in_km/s": 2.54, "highest_sound_speed_in_any_direction_in_km/s": 5.02, "lowest_sound_speed_in_any_direction_in_km/s": 1.73, "acoustic_impedance_of_a_polycrystal_in_MRayl": 22.5, "Debye_temperature_from_the_elastic_constants_in_K": 274, "least_lattice_thermal_conductivity_at_300_K_by_Cahill's_model_in_W/(m_K)": 0.63, "lattice_thermal_conductivity_at_300_K_by_Slack's_formula_in_W/(m_K)": null}, "notes_on_the_results": {"notes": ["Sound, from the elastic constants by the DFT code's PBE+D3: in a polycrystal 4.70 km/s lengthwise and 2.29 in shear, from a bulk modulus of 72.5 GPa, a shear modulus of 25.0 GPa and a density of 4.79 g/cm³. Its acoustic impedance is 22.5 MRayl.", "The three waves' speeds in km/s are 4.37, 2.77 and 2.70 along a; 4.40, 2.77 and 2.77 along c. Over all directions they range from 1.73 to 5.02.", "Debye temperature: 274 K, from a mean speed of 2.54 km/s, which is over the single crystal's directions and weights the slowest waves most.", "Cahill's model gives 0.63 W/(m K) at 300 K for the conductivity that its lattice would have as a glass, which is roughly the least that it could have.", "In PBE+D3 it is a metal, whose electrons carry and scatter heat, so Slack's estimate is left out."]}, "run_times": {"this_calculation": ["PBE+D3 relaxation in a fixed cell for the elastic constants, 4 runs (8 atoms, 12×12×12 k-mesh): from 40 s to 2.4 min (both of those: 6 steps) on 16 vCPUs, summing to 4.9 min."]}}